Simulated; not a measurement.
{"formula": "CoRuIr", "space_group": "Cmcm", "property": "magnetic ground state among collinear orders", "method": {"name": "r²SCAN", "program": "dft", "known_error": "On metals of V to Ni other than oxides and halides in our tests, it told rightly whether a magnet has a net moment or is an antiferromagnet in 82 of 96, made strong magnets' net moments 14% too large on average, and gave moments to 13 of 22 that have no magnetic order. Its competing phases and elements may have used any of our builds. Put on one zero, their energies agreed within 0.13 meV per atom in nine of ten, but about one magnetic run in fifty ended in another state."}, "notes": ["The moments are spins alone, and a site's is that within a sphere whose radius is about 0.4 of its atom's shortest bond.", "The values with spin–orbit coupling rest on a further run, with no atom moved and the spins started along c. All the others leave it out.", "r²SCAN puts the magnetic metals Cr, Fe and Co too low in energy beside many of their compounds, so one that has been made can seem unstable, most of all where that element is among its competing phases.", "Plain r²SCAN's moments in the antiferromagnetic metals that we tested were about right where the measured ones are large, but 1 to 2 μB too high where those are about 2 μB or less. Plain r²SCAN also gives moments, small or large, to many metals that have no magnetic order."], "caution": "Some of these results are doubtful; see the notes after them.", "structure": {"cell": {"a": 2.677, "b": 13.66, "c": 4.261}, "sites": [["Co", "4c", 0, 0.2232, 0.25], ["Ru", "4c", 0, 0.5587, 0.25], ["Ir", "4c", 0, 0.8846, 0.25]], "relaxed_in": "r²SCAN", "starting_structure": "a calculated one from the Alexandria database"}, "values": {"magnetic_order": "antiferromagnetic", "kind_of_order_is_decided_in_this_method": true, "net_moment_μB_per_formula_unit": 0.0, "site_moments_μB": {"Co": [1.93, -1.93], "Ru": [0.03, -0.03], "Ir": [0.25, -0.25]}, "with_spin_orbit": {"sizes_of_spin_moments_μB": {"Co": 1.94, "Ir": 0.25}}, "without_it_on_the_same_k_points": {"sizes_of_spin_moments_μB": {"Co": 1.95, "Ir": 0.26}}, "list_of_orders": [{"order": "the ground state's order (spins opposed in none of the Co–Co pairs at 2.62 Å, all at 6.47 Å and all at 6.97 Å)", "energy_meV_per_magnetic_atom": -8.0}, {"order": "parallel spins", "energy_meV_per_magnetic_atom": 0}, {"order": "spins opposed in 1/4 of the Co–Co pairs at 2.62 Å, all at 6.47 Å and 3/4 at 6.97 Å", "energy_meV_per_magnetic_atom": 46}, {"order": "spins opposed in half of the Co–Co pairs at 2.62 Å, half at 6.47 Å and all at 6.97 Å", "energy_meV_per_magnetic_atom": 47}, {"order": "spins opposed in all of the Co–Co pairs at 2.62 Å, all at 6.47 Å and none at 6.97 Å", "energy_meV_per_magnetic_atom": 119}]}, "ground_state": {"method": "r²SCAN", "program": "dft", "energy_above_hull_meV_per_atom": 86}, "notes_on_the_results": {"notes": ["By their coarse meshes of k-points, the list's energies can be several meV off.", "Spins are parallel out to 5.35 Å, and opposed in all of the Co–Co pairs at 6.46 Å and in none at 6.57 Å. The spins form alternating (101) layers, 1.1 Å apart.", "This is the lowest state found from 11 collinear starts. The list's distances and energies, per Co, are from rougher runs with fewer k-points, on the structure relaxed from parallel spins. With the two compared states relaxed and with the full k-points, this state lies 8.3 meV per Co below parallel spins. The list leaves out further states, from +54 up."]}}